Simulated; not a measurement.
{"what": "Modifying a surface, as before an etch: O replaced by 2 Br, on bare rutile GeO₂(110)", "coverage": "1 exchange in the cell, which is 0.9 per nm², or 1/6 for each (1×1) cell of the unreconstructed face", "series": "The coverage changes, through 1, 2, 3, 4 and 6 in the cell.", "method": "Plane-wave PAW DFT in our DFT code, with a smooth cutoff centred on 570 eV, a Γ-centred 2×2 mesh, a dipole correction, and Gaussian smearing of 0.02 eV, extrapolated to zero. Slabs and gases were relaxed in r²SCAN+rVV10. RPBE, rev-vdW-DF2 and HSE06 are single points on the r²SCAN+rVV10 structures and lattice, and of those only rev-vdW-DF2 has dispersion. The cell keeps the untreated lattice, so a modified layer can be strained. Energies have no zero-point, thermal or spin–orbit terms, and none is a barrier. Each slab's energy had a search for lower electronic states, spin-polarised ones included (a lighter one in HSE06). Each gas is the lowest of a few shapes, in each functional's own lowest spin, which needn't be the measured ground state.", "starting_surface": "Ge₄₈O₉₆, over 107.1 Å². The slab was cut from the bulk crystal, with 4 trilayers, of which the lowest 2 are held. Its back is bare and relaxed. Binding on this face changes with the number of layers. On the bare slab, split water is bound about 0.1 eV (7%) more weakly than with five or six.", "search": "Basin hopping with short anneals, on the learned potentials PET-MAD-XS and PET-MAD-S (1.6), which have no spin, tried 4,964 structures, with the added atoms on the surface, in its bonds and beneath it. The lowest structures with other added elements were also tried here, first on a learned potential. The surface's own atoms could move, but none was added or lost beyond the exchange, which fixes only the net composition. A structure didn't count if a molecule had come off, if two like added atoms had bonded, if one lay among the held atoms, or if it stood over 6 Å above the starting top. DFT calculated 4 of them and relaxed 3, with PET-MAD-S choosing the optimiser's steps. The lowest in this cell needn't be the real surface's form, nor one that it can reach.", "known_errors": "This surface's values haven't been checked against measurements. On elemental metals, r²SCAN+rVV10 overbound 14 measured adatoms by a mean 12% of their bonds (0.41 eV), and RPBE erred by 5%. Against nine measured enthalpies of reactions among main-group gases, the bare electronic energies were off by a mean 2% (0.16 eV) in r²SCAN+rVV10, 8% in RPBE, 5% in rev-vdW-DF2 and 2% in HSE06. Against four of tungsten's fluorides, which also lack spin–orbit coupling, r²SCAN+rVV10 overbound by a mean 7% (0.9 eV). Removal energies haven't been checked against measurements, and aren't etch rates. They can jump by several eV between coverages, with how well the hole heals. Of about 1,600 whose remaining atoms another calculation also reached, a fifth were over 10% lower with the rest in its lowest known form. RPBE's removal energies can be far below the others'. In one test each on Si, TiN and HfO₂, relaxing the slabs in RPBE at its own volume raised them by 1, 5 and 19% (up to 0.65 eV), which closed under a fifth of that difference. A second search, twice as hard and from another seed, ended over 0.05 eV a cell above or below the first in 3 of 78 plain overlayers, and in 33 of 76 rebuilt layers. Those 33 differed by a median 3% of the mean reaction energy (0.04 eV), and four by over 10%. On the same structures and one k-point, VASP differed from our DFT code by a mean 0.7% in both 173 reaction energies (0.01 eV) and 100 removal energies (0.03 eV).", "lowest_structure_in_r²SCAN+rVV10": "The added atoms lie on the surface, and break none of its back bonds.", "reaction_energies_eV (negative is downhill)": [{"reaction": "O(surface) + 2 HBr(g) → 2 Br(surface) + H₂O(g)", "mean_from_the_starting_surface": {"r²SCAN+rVV10": -1.32, "RPBE": -0.45, "rev-vdW-DF2": -1.16, "HSE06": -0.94}, "methods_on_its_sign": "they agree"}, {"reaction": "O(surface) + Br₂(g) → 2 Br(surface) + 1/2 O₂(g)", "mean_from_the_starting_surface": {"r²SCAN+rVV10": 0.12, "RPBE": 0.96, "rev-vdW-DF2": 0.38, "HSE06": 0.59}, "methods_on_its_sign": "they agree"}], "the_modified_layer": {"about": "All in r²SCAN+rVV10, as means over each group. For the surface's own atoms, two numbers are the values before and after the modification. Bonds are judged by distance. A back bond joins two of the starting surface's atoms, other than H and terminal groups, and counts as broken once it's 25% longer or another atom has gone into it. ICOHP (more negative for a stronger covalent bond, and not a bond energy) and the bond order ICOBI come from our DFT code's own, still provisional projection, and compare only between bonds of the same elements. Bader's charges are left out where their basins are in doubt. Löwdin's depend on the projection, and show only trends.", "added_atoms": [{"atoms": "1 Br, bonded to 1 Ge", "height_over_those_Å": 2.32, "Bader_charge_e": -0.44, "Löwdin_charge_e": -0.19, "Br–Ge": {"length_Å": 2.322, "ICOHP_eV": -6.03, "ICOBI": 0.85}}, {"atoms": "1 Br, bonded to 2 Ge", "height_over_those_Å": 1.95, "Bader_charge_e": -0.42, "Löwdin_charge_e": -0.05, "Br–Ge": {"length_Å": 2.496, "ICOHP_eV": -3.79, "ICOBI": 0.52}}], "lowest_and_highest_added_atom_over_the_starting_top_Å": [0.77, 1.29], "mean_distance_to_the_nearest_like_added_atom_Å": {"Br": 4.25}, "the_surface's_atoms": [{"atoms": "3 Ge, bonded to 1 Br of the added atoms", "rise_Å": 0.07, "Bader_charge_e": [2.54, 2.42], "change_of_Löwdin_charge_e": -0.16, "back_bonds_an_atom": {"before": 5.7, "kept": 5.0, "lost_in_the_exchange": 0.7}, "kept_back_bonds": {"to": "O", "length_Å": [1.907, 1.909], "ICOHP_eV": [-5.55, -5.49], "ICOBI": [0.529, 0.522]}}], "broken_back_bonds_in_the_cell": 0}, "levels_eV": {"about": "The edges are the highest filled and lowest empty levels on the mesh, from the vacuum over the top face. The whole slab's are often states of its untreated back, so the upper half's take only levels with a third or more of their weight above about the starting slab's middle, and can jump by 1 eV or more as a level crosses that share. They are a thin slab's, which may be surface states, and aren't the bulk's ionisation energy or electron affinity.", "edges": {"r²SCAN+rVV10": {"before": {"whole_slab": [-8.27, -5.98], "upper_half": [-8.28, -5.98]}, "after": {"whole_slab": [-7.43, -5.84], "upper_half": [-7.43, -5.84]}}, "HSE06": {"before": {"whole_slab": [-9.12, -5.65], "upper_half": [-9.13, -5.65]}, "after": {"whole_slab": [-8.02, -5.5], "upper_half": [-8.02, -5.5]}}}, "rise_of_the_vacuum_level_over_the_held_atoms'_potential": {"r²SCAN+rVV10": -0.07, "RPBE": -0.05, "rev-vdW-DF2": -0.11, "HSE06": -0.08}}, "other_structures": {"others_that_r²SCAN+rVV10_relaxed_to_within_0.01_to_0.2_eV_a_cell": 1}, "structure": {"about": "Relaxed in r²SCAN+rVV10, in Cartesian Å, and without its 102 deepest atoms.", "cell": [[10.619, 0.0, 0.0], [3.333, 10.083, 0.0], [0.0, 0.0, 31.0]], "added": ["Br 8.81 2.50 15.21", "Br 11.63 8.40 14.69"], "others": ["O 2.37 1.69 13.94", "O 4.64 3.37 13.94", "O 6.95 5.01 13.92", "O 9.24 6.70 13.90", "O 0.04 0.04 13.88", "Ge 8.80 2.52 12.89", "Ge 3.50 2.53 12.86", "Ge 5.81 4.17 12.85", "Ge 1.21 0.90 12.85", "Ge 8.10 5.83 12.84", "O 4.65 5.80 12.78", "O 2.34 4.13 12.77", "O 4.64 0.92 12.77", "Ge 10.36 7.49 12.76", "O 5.64 9.35 12.76", "O 6.98 7.46 12.76", "O 3.30 7.68 12.75", "O 11.60 6.00 12.75", "O 9.32 9.12 12.75", "Ge 12.88 9.33 12.74", "O 6.91 2.59 12.70", "O 8.29 0.68 12.69", "O 10.70 2.44 12.69", "O 9.30 4.34 12.69", "Ge 5.15 7.57 12.46", "Ge 7.47 9.24 12.45", "Ge 2.83 5.89 12.45", "Ge 11.12 4.20 12.44", "Ge 6.47 0.84 12.44", "O 11.63 8.38 11.61", "O 4.63 3.37 11.49", "O 6.94 5.06 11.49", "O 2.36 1.68 11.49", "O 9.27 6.72 11.45", "O 3.37 10.08 11.45", "O 8.80 2.51 10.74", "O 5.15 7.56 10.67", "O 2.82 5.88 10.66", "O 7.48 9.24 10.66", "O 6.45 0.83 10.66", "O 11.14 4.22 10.66"]}, "run_times": ["r²SCAN+rVV10 relaxation of the starting surface in our DFT code, with other functionals' single points (144 atoms): 1,311 s on 16 vCPUs (Intel Xeon).", "r²SCAN+rVV10 relaxations of a gas in our DFT code, with other functionals' single points, 4 runs (2 to 3 atoms): 143 to 800 s each on 8 vCPUs (AMD EPYC).", "relaxations with the treatment undone, on the learned potential PET-MAD-S (1.6): 123 s on 16 vCPUs (Intel Xeon 6975P-C).", "HSE06 single points in our DFT code, from r²SCAN+rVV10's states, 2 runs (144 to 145 atoms): 46 to 51 s each on one H100.", "basin hopping on the learned potentials PET-MAD-XS and PET-MAD-S (1.6), 2 runs (145 atoms): 1,429 to 1,835 s each on 16 vCPUs (AMD EPYC).", "r²SCAN+rVV10 relaxations of a coverage's candidates in our DFT code, with other functionals' single points (145 atoms): 1,517 s on 16 vCPUs (AMD EPYC 9755).", "relaxations with a learned potential, and not DFT, 2 runs (145 atoms): 1 to 2 s each on one shared H100.", "a look for atoms to remove, on the learned potential PET-MAD-S (1.6): 1 s on 16 vCPUs (AMD EPYC 9755)."]}